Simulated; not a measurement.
{"formula": "AgAl5", "space_group": "P-3m1", "property": "orbital make-up of the electronic states", "method": {"name": "r²SCAN, with Löwdin's projections of the states", "program": "our DFT code", "known_error": "In our tests on 61 crystals, our DFT code and VASP agreed within 0.05 eV on a centre and 1 point on a share nine times in ten, but another choice of orbitals often changes a share by 10 to 60% of itself, and typically moves a centre by 0.1 eV, or by 0.3 for an early metal's d and 0.7 for a metal's p."}, "notes": ["Our DFT code projects the states on free atoms' orbitals, made orthogonal by Löwdin's method, and our own script averages over energy, so counts and shares are approximate.", "A shell's centre is the mean energy of the middle 80% of its filled states, over all its element's atoms, and its marks are the means around their 10% and 90% points. Its count includes its share of the bonds, so a formally empty shell has one too.", "Energies are from the Fermi level, and states are counted down to −12 eV, or −17 for Al 3p. A shell may have gaps between its marks, so its centre is a mean and needn't be a level. Weight in a distant band can pull a mark far out, and the centre too.", "Densities of states are of both spins, and are converged to about 5%, except beside narrow peaks and in dips. Those at the Fermi level are averaged over about 0.1 eV, so beside a steep edge they take in its tail.", "The rest of the states lies in shells that aren't named, such as most elements' outer s, or in no orbital, as between the atoms. Most metals' empty p shells aren't projected on, so their neighbours' counts and shares take in part of that weight."], "values": {"filled_shells": {"Ag 4d": {"electrons_per_atom": 9.8, "centre_eV": -5.82, "lower_mark_eV": -7.1, "upper_mark_eV": -4.3}, "Al 3p": {"electrons_per_atom": 2.1, "centre_eV": -4.44, "lower_mark_eV": -8.9, "upper_mark_eV": -0.9}}, "states_at_the_fermi_level_per_eV_per_atom": 0.36, "mean_states_per_eV_per_atom_in_ranges_from_the_fermi_level": {"−1.5 to 0 eV": 0.32, "−0.3 to 0 eV": 0.35, "0 to 0.3 eV": 0.39, "0 to 1.5 eV": 0.36}, "shares_at_the_fermi_level_percent": {"Al 3p": 61, "Ag 4d": 2, "the rest": 36}, "states_at_the_fermi_level_per_eV_per_atom_of_its_element": {"Ag 4d": 0.054, "Al 3p": 0.27}}, "structure": {"cell": {"a": 2.865, "c": 13.634}, "sites": [["Ag", "1a", 0, 0, 0], ["Al", "1b", 0, 0, 0.5], ["Al", "2d", "1/3", "2/3", 0.1669], ["Al", "2d", "1/3", "2/3", 0.6672]], "relaxed_in": "r²SCAN", "starting_structure": "a calculated one from the Alexandria database"}, "ground_state": {"method": "r²SCAN", "program": "our DFT code", "energy_above_hull_meV_per_atom": 15, "magnetic_order": "none"}, "notes_on_the_results": {"notes": ["Within 1.5 eV of the Fermi level the density of states, per eV and atom and averaged over about 0.1 eV, is highest (0.42) at +0.30 eV. Within 1.5 eV of the Fermi level it is lowest (0.27) at +0.65 eV."]}, "run_times": {"this_property": ["Our DFT code, r²SCAN single point with density of states (6 atoms, 588 k-points, 3,380-point k-mesh for the density of states): 5 s on 16 vCPUs (AMD EPYC)."]}}